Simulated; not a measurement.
{"material": "Cu(001) on MgB₂(10−11) (aluminium diboride structure)", "family": "metal films on borides", "design": {"metal": "Cu(001)", "substrate": "MgB2(10-11)"}, "interface": "Cu(001) on MgB₂(10−11) (aluminium diboride structure)", "metal_structure": "fcc", "model": "A clean film on a clean face, at 0 K. It is strained to a common cell with at least six of its atoms to a layer, and never to a smaller one or a multiple of that, even where the two lattices match, so it usually meets the face at many different sites. The work of adhesion is the work to part them, or twice the metal's surface energy if that is less. The contact angle follows from it by the Young–Dupré equation.", "method": "r²SCAN+rVV10 with PAW at 450 eV, in the DFT code. The learned potential PET-MAD searched for the face's reconstruction and the film's placing, and DFT relaxed the lowest that it found, with the ceramic's lower half held and the film's outer layers rigid. There is no dipole correction. Each material's crystal and surface energy, and an insulator's band edges, were calculated once beforehand, and aren't among this design's timed runs.", "check_against_measurements": {"summary": "The work of adhesion was compared with published wetting, mostly read at second hand (Samsonov 1973, Passerone 2006 and 2007, and others). Nearly all is of liquid drops, whose works were divided by 0.78, the median ratio of the liquids' measured tensions to the calculated surface energies. On 18 pairs, changes were 1.21 J/m² off, against 1.36 for predicting none. All 18 were calculated to wet fully, though 13 were measured at over 90°, perhaps on oxidised faces. Each value is then twice the metal's surface energy, whatever the substrate. With one disputed pair, Cu on TiB₂, the method is no better than predicting no change. The height is unchecked. Those pairs are all on TiB₂, ZrB₂ and HfB₂, so the other borides are unchecked, as are films of Sb, Bi and compounds.", "properties": {"work of adhesion": {"bar": "missed, with an error in a change of 1.21 J/m² where at most 0.45 was allowed, and 55% of signs right where 80% were needed", "least_change_taken_as_resolved": "1.3 J/m²"}}}, "work_of_adhesion_J_per_m2": 2.79, "work_to_part_J_per_m2": 2.79, "work_to_part_before_sides_relax_J_per_m2": 3.37, "work_to_part_by_PET_MAD_J_per_m2": 2.46, "contact_angle_degrees": 68, "metal_surface_energy_J_per_m2": 2.02, "ceramic_surface_energy_mean_of_both_faces_J_per_m2": 2.13, "first_layer_above_highest_ceramic_atom_angstrom": 1.69, "first_layer_to_nearest_ceramic_atom": {"Cu–B": {"least_angstrom": 2.02, "mean_angstrom": 2.27}, "Cu–Mg": {"least_angstrom": 2.48, "mean_angstrom": 2.66}}, "in_the_top_angstrom_of_a_cell_of_the_bare_face": "2 B and 1 Mg", "area_angstrom2": 80.9, "film_principal_strains": [0.0137, -0.0314], "angle_as_laid_between_film_shortest_in_plane_bond_and_face_shortest_repeat_degrees": 32.5, "k_mesh": [3, 3, 1], "crystals": ["MgB₂ is indexed in P6/mmm, with a = 3.067 Å, c = 3.504 Å, as DFT relaxed it. It started from the Crystallography Open Database's entry 1000026, which PET-MAD relaxed first."], "structure_relaxed_by_PET_MAD": {"cell_angstrom": [[-8.303, 2.896, 0.0], [-3.031, -8.689, 0.0], [0.0, 0.0, 25.117]], "elements": ["B", "B", "B", "B", "B", "B", "Mg", "Mg", "Mg", "Mg", "Mg", "Mg", "B", "B", "B", "B", "B", "B", "B", "B", "B", "B", "B", "B", "Mg", "Mg", "Mg", "Mg", "Mg", "Mg", "B", "B", "B", "B", "B", "B", "B", "B", "B", "B", "B", "B", "Mg", "Mg", "Mg", "Mg", "Mg", "Mg", "B", "B", "B", "B", "B", "B", "B", "B", "B", "B", "B", "B", "Mg", "Mg", "Mg", "Mg", "Mg", "Mg", "B", "B", "B", "B", "B", "B", "Cu", "Cu", "Cu", "Cu", "Cu", "Cu", "Cu", "Cu", "Cu", "Cu", "Cu", "Cu", "Cu", "Cu", "Cu", "Cu", "Cu", "Cu", "Cu", "Cu", "Cu", "Cu", "Cu", "Cu", "Cu", "Cu", "Cu", "Cu", "Cu", "Cu", "Cu", "Cu", "Cu", "Cu", "Cu", "Cu", "Cu", "Cu", "Cu", "Cu", "Cu", "Cu", "Cu", "Cu", "Cu", "Cu", "Cu", "Cu", "Cu", "Cu", "Cu", "Cu"], "positions_angstrom": [[-4.749, -3.219, 5.5], [-9.406, -3.219, 5.5], [-3.739, -0.322, 5.5], [-8.395, -0.322, 5.5], [-5.759, -6.115, 5.5], [-7.385, 2.574, 5.5], [-2.489, -4.006, 5.688], [-7.146, -4.006, 5.688], [-1.479, -1.11, 5.688], [-6.136, -1.11, 5.688], [-3.5, -6.903, 5.688], [-5.125, 1.786, 5.688], [-4.842, -4.81, 5.85], [-9.499, -4.81, 5.85], [-3.832, -1.913, 5.85], [-8.489, -1.913, 5.85], [-2.822, 0.983, 5.85], [-7.478, 0.983, 5.85], [-3.873, -5.148, 7.472], [-8.53, -5.148, 7.472], [-2.863, -2.251, 7.472], [-7.519, -2.251, 7.472], [-1.852, 0.645, 7.472], [-6.509, 0.645, 7.472], [-5.248, -3.043, 7.854], [-9.905, -3.043, 7.854], [-4.238, -0.146, 7.854], [-8.894, -0.146, 7.854], [-6.258, -5.939, 7.854], [-7.884, 2.75, 7.854], [-2.944, -3.846, 8.158], [-7.6, -3.846, 8.158], [-1.933, -0.95, 8.158], [-6.59, -0.95, 8.158], [-3.954, -6.743, 8.158], [-5.58, 1.946, 8.158], [-1.904, -4.194, 9.592], [-6.591, -4.213, 9.568], [-0.899, -1.297, 9.606], [-5.572, -1.314, 9.575], [-2.927, -7.089, 9.604], [-4.567, 1.578, 9.586], [-4.273, -5.025, 9.911], [-8.922, -5.001, 9.926], [-3.241, -2.125, 9.912], [-7.897, -2.102, 9.914], [-2.245, 0.772, 9.933], [-6.884, 0.796, 9.942], [-5.598, -2.939, 10.241], [-10.236, -2.911, 10.29], [-4.573, -0.052, 10.282], [-9.207, -0.015, 10.298], [-6.613, -5.838, 10.269], [-8.21, 2.88, 10.318], [-4.612, -3.328, 11.688], [-9.194, -3.23, 11.77], [-3.557, -0.446, 11.749], [-8.155, -0.337, 11.776], [-5.618, -6.216, 11.738], [-10.192, -6.13, 11.764], [-2.263, -4.135, 11.951], [-6.888, -4.078, 11.931], [-1.258, -1.209, 12.006], [-5.81, -1.199, 11.958], [-3.316, -6.979, 11.994], [-4.858, 1.737, 11.97], [-4.711, -4.902, 12.35], [-9.288, -4.798, 12.45], [-3.616, -2.109, 12.319], [-8.242, -1.931, 12.343], [-2.628, 0.85, 12.41], [-7.227, 0.951, 12.465], [-12.266, -2.169, 14.217], [-7.903, -4.594, 14.197], [-6.129, -6.399, 13.962], [-10.903, -4.129, 14.393], [-9.761, -6.197, 13.95], [-8.359, -8.144, 14.188], [-6.635, -9.779, 14.059], [-12.914, -5.496, 14.19], [-11.594, -7.723, 14.248], [-10.234, -9.789, 14.068], [-5.332, -3.032, 13.902], [-13.709, -8.956, 14.246], [-9.265, -2.42, 14.079], [-3.984, -3.184, 16.042], [-7.351, -2.746, 15.894], [-5.938, -4.736, 15.877], [-10.766, -2.262, 16.072], [-9.316, -4.288, 16.113], [-7.927, -6.314, 15.948], [-6.474, -8.235, 15.965], [-12.783, -3.835, 16.027], [-11.3, -5.891, 16.036], [-9.89, -7.901, 16.031], [-8.418, -9.907, 15.927], [-13.323, -7.34, 16.018], [-11.88, -9.438, 16.0], [-12.513, -2.061, 17.837], [-7.637, -4.512, 17.837], [-6.187, -6.517, 17.837], [-11.063, -4.066, 17.837], [-9.614, -6.071, 17.837], [-8.164, -8.076, 17.837], [-6.714, -10.082, 17.837], [-13.04, -5.626, 17.837], [-11.59, -7.631, 17.837], [-10.141, -9.636, 17.837], [-5.66, -2.952, 17.837], [-13.567, -9.19, 17.837], [-9.087, -2.506, 17.837], [-3.947, -3.175, 19.617], [-7.373, -2.729, 19.617], [-5.924, -4.734, 19.617], [-10.8, -2.284, 19.617], [-9.35, -4.289, 19.617], [-7.9, -6.294, 19.617], [-6.451, -8.299, 19.617], [-12.777, -3.843, 19.617], [-11.327, -5.848, 19.617], [-9.877, -7.854, 19.617], [-8.427, -9.859, 19.617], [-13.304, -7.408, 19.617], [-11.854, -9.413, 19.617]]}, "structure_relaxed_by_DFT": {"cell_angstrom": [[-8.303, 2.896, 0.0], [-3.031, -8.689, 0.0], [0.0, 0.0, 25.117]], "elements": ["B", "B", "B", "B", "B", "B", "Mg", "Mg", "Mg", "Mg", "Mg", "Mg", "B", "B", "B", "B", "B", "B", "B", "B", "B", "B", "B", "B", "Mg", "Mg", "Mg", "Mg", "Mg", "Mg", "B", "B", "B", "B", "B", "B", "B", "B", "B", "B", "B", "B", "Mg", "Mg", "Mg", "Mg", "Mg", "Mg", "B", "B", "B", "B", "B", "B", "B", "B", "B", "B", "B", "B", "Mg", "Mg", "Mg", "Mg", "Mg", "Mg", "B", "B", "B", "B", "B", "B", "Cu", "Cu", "Cu", "Cu", "Cu", "Cu", "Cu", "Cu", "Cu", "Cu", "Cu", "Cu", "Cu", "Cu", "Cu", "Cu", "Cu", "Cu", "Cu", "Cu", "Cu", "Cu", "Cu", "Cu", "Cu", "Cu", "Cu", "Cu", "Cu", "Cu", "Cu", "Cu", "Cu", "Cu", "Cu", "Cu", "Cu", "Cu", "Cu", "Cu", "Cu", "Cu", "Cu", "Cu", "Cu", "Cu", "Cu", "Cu", "Cu", "Cu", "Cu", "Cu"], "positions_angstrom": [[-4.749, -3.219, 5.5], [-9.406, -3.219, 5.5], [-3.739, -0.322, 5.5], [-8.395, -0.322, 5.5], [-5.759, -6.115, 5.5], [-7.385, 2.574, 5.5], [-2.489, -4.006, 5.688], [-7.146, -4.006, 5.688], [-1.479, -1.11, 5.688], [-6.136, -1.11, 5.688], [-3.5, -6.903, 5.688], [-5.125, 1.786, 5.688], [-4.842, -4.81, 5.85], [-9.499, -4.81, 5.85], [-3.832, -1.913, 5.85], [-8.489, -1.913, 5.85], [-2.822, 0.983, 5.85], [-7.478, 0.983, 5.85], [-3.873, -5.148, 7.472], [-8.53, -5.148, 7.472], [-2.863, -2.251, 7.472], [-7.519, -2.251, 7.472], [-1.852, 0.645, 7.472], [-6.509, 0.645, 7.472], [-5.248, -3.043, 7.854], [-9.905, -3.043, 7.854], [-4.238, -0.146, 7.854], [-8.894, -0.146, 7.854], [-6.258, -5.939, 7.854], [-7.884, 2.75, 7.854], [-2.944, -3.846, 8.158], [-7.6, -3.846, 8.158], [-1.933, -0.95, 8.158], [-6.59, -0.95, 8.158], [-3.954, -6.743, 8.158], [-5.58, 1.946, 8.158], [-1.908, -4.194, 9.615], [-6.591, -4.213, 9.584], [-0.904, -1.295, 9.634], [-5.577, -1.313, 9.594], [-2.93, -7.089, 9.626], [-4.57, 1.576, 9.606], [-4.281, -5.021, 9.929], [-8.934, -4.998, 9.944], [-3.253, -2.122, 9.93], [-7.91, -2.102, 9.929], [-2.252, 0.775, 9.95], [-6.899, 0.797, 9.963], [-5.615, -2.931, 10.257], [-10.264, -2.904, 10.304], [-4.6, -0.042, 10.294], [-9.241, -0.008, 10.32], [-6.632, -5.83, 10.278], [-8.238, 2.889, 10.336], [-4.626, -3.316, 11.726], [-9.207, -3.226, 11.798], [-3.575, -0.434, 11.782], [-8.17, -0.326, 11.826], [-5.63, -6.21, 11.753], [-10.212, -6.12, 11.8], [-2.306, -4.138, 11.99], [-6.909, -4.074, 11.945], [-1.291, -1.203, 12.046], [-5.828, -1.193, 11.991], [-3.343, -6.972, 12.035], [-4.872, 1.745, 11.999], [-4.717, -4.903, 12.349], [-9.288, -4.794, 12.446], [-3.625, -2.092, 12.322], [-8.254, -1.93, 12.347], [-2.633, 0.862, 12.401], [-7.229, 0.964, 12.468], [-12.272, -2.149, 14.224], [-7.874, -4.552, 14.207], [-6.148, -6.374, 13.976], [-10.92, -4.143, 14.402], [-9.69, -6.182, 14.0], [-8.343, -8.174, 14.192], [-6.68, -9.888, 14.138], [-12.968, -5.497, 14.202], [-11.562, -7.684, 14.259], [-10.26, -9.788, 14.082], [-5.467, -3.064, 13.959], [-13.644, -8.975, 14.275], [-9.282, -2.438, 14.087], [-3.976, -3.166, 16.023], [-7.366, -2.746, 15.915], [-5.933, -4.732, 15.909], [-10.765, -2.256, 16.069], [-9.322, -4.292, 16.108], [-7.92, -6.309, 15.942], [-6.478, -8.238, 15.967], [-12.788, -3.827, 16.024], [-11.309, -5.881, 16.042], [-9.882, -7.885, 16.029], [-8.447, -9.905, 15.954], [-13.315, -7.335, 16.023], [-11.868, -9.428, 16.013], [-12.515, -2.056, 17.825], [-7.639, -4.507, 17.825], [-6.189, -6.512, 17.825], [-11.065, -4.061, 17.825], [-9.615, -6.067, 17.825], [-8.166, -8.072, 17.825], [-6.716, -10.077, 17.825], [-13.042, -5.621, 17.825], [-11.592, -7.626, 17.825], [-10.142, -9.631, 17.825], [-5.662, -2.947, 17.825], [-13.569, -9.186, 17.825], [-9.088, -2.502, 17.825], [-3.948, -3.17, 19.606], [-7.375, -2.725, 19.606], [-5.925, -4.73, 19.606], [-10.802, -2.279, 19.606], [-9.352, -4.284, 19.606], [-7.902, -6.289, 19.606], [-6.452, -8.294, 19.606], [-12.778, -3.839, 19.606], [-11.329, -5.844, 19.606], [-9.879, -7.849, 19.606], [-8.429, -9.854, 19.606], [-13.306, -7.403, 19.606], [-11.856, -9.408, 19.606]]}, "notes_on_the_results": {"warnings": ["The ceramic's highest atom, from which the height is taken, is one B that stands 0.20 Å higher than the top of the bare face. It needn't have risen alone."]}, "run_times": ["search of a film's placings with PET-MAD (124 atoms): 96 s on 16 vCPUs (AMD EPYC).", "r²SCAN+rVV10 relaxation of a slab, 5 runs (52 to 124 atoms): 33 to 353 s each on 16 vCPUs (AMD EPYC)."]}